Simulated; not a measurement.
{"material": "YNi on InAlP₂(110)", "family": "metallic compounds on III–V and II–VI semiconductors", "design": {"semiconductor": "InAlP2", "face": "(110)", "contact": "YNi"}, "name": "YNi on InAlP₂(110)", "semiconductor": "InAlP2", "semiconductor_face": "(110)", "contact": "YNi", "contact_structure": "relaxed from COD 2106095", "contact_space_group": "Pnma", "spin": "none, so any magnetic order is left out", "terminating_element": null, "segregated_element": null, "method": "Periodic cells of alternating semiconductor and contact, each with two interfaces and its own orientation of the contact, which takes the strain. The learned potential PET-MAD chose each cell's endings and arrangement. Our DFT code then relaxed all but the semiconductor's middle in r²SCAN (PAW, 480 eV). A barrier joins r²SCAN's Fermi level to the bulk's HSE06 band edges through the electrostatic potential in that middle, with spin–orbit coupling in the valence edge. It and the interface energy are means of the cell's two interfaces. The interface energy is against the bulk semiconductor and the strained contact, whose strain energy is the learned potential's, at the chemical potentials given, which are in the middle of any range that is left free, and against the pure element for any added atoms. That with no reservoir has each cell at the potentials that favour it least, of those that the two crystals allow with the difference between the two mixed elements held as given. A relaxation has settled once its forces are under 0.12 eV/Å and the next step promises under 0.03 eV, or once they are under 0.35 eV/Å and two steps have gained under 0.03 eV.", "check_against_measurements": {"summary": "This method failed its comparison with measurements on such contacts. Against 47 published barriers of cleanly laid contacts on III–V crystals, nearly all pure metals and two on an antimony-covered face, it was 0.30 eV off (root mean square), and 0.19 eV too low on average. The difference between two contacts on one crystal was 0.22 eV off, which is worse than the 0.17 eV of predicting none, though the difference between two semiconductors under one metal did beat that. These compounds, the ordered alloys and interface energies are unchecked. So these values are this method's, and aren't known to be a real contact's.", "properties": {}}, "notes": ["every interface is clean and at 0 K; the search lets the outer 3 to 4 Å of each crystal mix, which for a reactive metal can take up most or all of the contact, as that may be only 11 Å thick", "the search is short and can miss the lowest arrangement, and the barriers have no image lowering or band bending", "the k-mesh is shifted to leave out the zone's centre, so states at a band's very edge aren't sampled; a negative barrier means that the Fermi level lies in the band, and its size is rough", "VASP supplied the band edges' small steps from the k-mesh to the true extrema, and the spin–orbit shift", "the two mixed elements' chemical potentials differ as the energies of formation of InP and AlP do, or as nearly as the contact allows", "InAlP₂ is an ordered crystal, which stands for the alloy with equal parts"], "caution": "Some of these results are doubtful; see the notes after them.", "electron_barrier_eV": 0.92, "hole_barrier_eV": 1.31, "hse06_band_gap_eV": 2.23, "interface_energy_J_per_m2": -1.67, "interface_energy_with_no_reservoir_J_per_m2": -1.1, "values_are": "means over the cells", "cells_without_a_result": 0, "barrier_standard_error_eV": 0.1, "barrier_standard_error_is": "from the difference between a cell's two interfaces", "chemical_potentials_against_the_elements_eV": {"In": -0.36, "Al": -1.1, "P": -0.36, "Y": -0.39, "Ni": -0.39}, "cells": [{"contact_face": "(100)", "contact_strains_percent": [3.7, -1.5], "area_angstrom2": 45.7, "formula": "Al12In14Ni13P31Y17", "electron_barrier_eV": 0.88, "hole_barrier_eV": 1.35, "interface_energy_J_per_m2": -1.75, "rough_electron_barriers_at_the_semiconductors_upper_and_lower_faces_from_the_field_in_its_middle_eV": [0.68, 1.09], "k_mesh": [4, 4, 1], "largest_force_eV_per_angstrom": 0.065, "relaxation_settled": true, "thickest_mixed_layer_angstrom": 4.7, "contact_atoms": 30, "contact_atoms_over_3.6_angstrom_from_the_semiconductors": 8, "structure_from_the_learned_potential": {"lattice_angstrom": [[4.012, 5.692, 0.0], [-4.012, 5.692, 0.0], [2.149, -1.39, 42.012]], "species": ["Ni", "Ni", "Ni", "P", "Y", "Y", "Ni", "Y", "P", "P", "Y", "Ni", "P", "Y", "In", "In", "P", "Al", "P", "Al", "In", "In", "P", "P", "Al", "P", "Al", "P", "In", "In", "P", "P", "Al", "P", "Al", "P", "In", "In", "P", "P", "Al", "P", "Al", "P", "In", "In", "P", "P", "Al", "P", "Al", "P", "P", "P", "In", "In", "Al", "Al", "P", "P", "In", "In", "P", "P", "Y", "P", "P", "Y", "Ni", "Y", "Y", "P", "Ni", "Ni", "Ni", "Y", "Y", "Y", "Y", "Ni", "Ni", "Ni", "Ni", "Y", "Y", "Y", "Y"], "cartesian_positions_angstrom": [[-1.946, 5.845, -17.808], [1.985, 5.563, -17.606], [0.069, 10.148, -17.241], [0.031, 4.456, -17.009], [-0.05, 1.591, -16.387], [0.101, 7.25, -16.281], [2.092, 3.516, -16.242], [-2.177, 4.613, -15.084], [-1.979, 7.567, -14.462], [2.1, 7.521, -14.341], [1.929, 4.758, -14.035], [0.082, 0.936, -13.695], [0.311, 10.553, -12.379], [0.223, 7.816, -12.351], [-0.837, 4.766, -12.306], [0.816, 2.546, -11.859], [1.995, 7.01, -10.225], [0.041, 11.403, -10.112], [-1.883, 7.034, -10.0], [0.093, 5.632, -9.863], [1.957, 8.449, -8.109], [-1.987, 8.579, -7.99], [0.025, 10.114, -8.076], [-0.047, 4.325, -7.941], [-4.012, 5.692, -6.018], [-2.006, 6.986, -6.018], [0.0, 5.692, -6.018], [2.006, 6.986, -6.018], [2.006, 2.846, -4.012], [-2.006, 2.846, -4.012], [0.0, 10.09, -4.012], [0.0, 4.398, -4.012], [-4.012, 5.692, -2.006], [-2.006, 6.986, -2.006], [0.0, 5.692, -2.006], [2.006, 6.986, -2.006], [2.006, 2.846, 0.0], [-2.006, 2.846, 0.0], [0.0, 10.09, 0.0], [0.0, 4.398, 0.0], [-4.012, 5.692, 2.006], [-2.006, 6.986, 2.006], [0.0, 5.692, 2.006], [2.006, 6.986, 2.006], [2.006, 2.846, 4.012], [-2.006, 2.846, 4.012], [0.0, 10.09, 4.012], [0.0, 4.398, 4.012], [-4.012, 5.692, 6.018], [-2.006, 6.986, 6.018], [0.0, 5.692, 6.018], [2.006, 6.986, 6.018], [-0.005, 10.093, 8.031], [-0.002, 4.399, 8.029], [2.001, 8.546, 8.002], [-2.009, 8.544, 8.006], [-0.01, 11.348, 10.058], [-0.004, 5.658, 10.049], [-2.013, 6.948, 10.003], [1.999, 6.963, 10.011], [1.986, 8.536, 11.941], [-2.011, 8.436, 11.982], [-0.03, 4.469, 12.09], [0.003, 10.175, 12.108], [1.958, 5.096, 13.995], [2.109, 7.769, 14.353], [-1.914, 7.757, 14.448], [-2.025, 4.866, 14.606], [2.072, 3.777, 16.15], [0.137, 7.591, 16.206], [0.077, 1.805, 16.229], [0.064, 4.733, 16.586], [0.17, 10.302, 16.954], [-1.754, 3.421, 17.395], [-1.754, 8.447, 18.238], [2.137, 5.572, 18.577], [-1.788, 5.788, 18.687], [0.026, 2.905, 19.686], [0.392, 8.616, 19.664], [-3.838, 5.866, 20.642], [0.222, 5.799, 20.687], [2.218, 7.169, 21.188], [-1.831, 7.313, 21.068], [2.279, 4.482, 22.222], [-1.893, 4.581, 22.273], [0.183, 1.806, 23.159], [0.179, 7.31, 23.083]]}, "structure_relaxed_in_r2scan": {"lattice_angstrom": [[4.012, 5.692, 0.0], [-4.012, 5.692, 0.0], [2.122, -1.371, 42.014]], "species": ["Ni", "Ni", "Ni", "P", "Y", "Y", "Ni", "Y", "P", "P", "Y", "Ni", "P", "Y", "In", "In", "P", "Al", "P", "Al", "In", "In", "P", "P", "Al", "P", "Al", "P", "In", "In", "P", "P", "Al", "P", "Al", "P", "In", "In", "P", "P", "Al", "P", "Al", "P", "In", "In", "P", "P", "Al", "P", "Al", "P", "P", "P", "In", "In", "Al", "Al", "P", "P", "In", "In", "P", "P", "Y", "P", "P", "Y", "Ni", "Y", "Y", "P", "Ni", "Ni", "Ni", "Y", "Y", "Y", "Y", "Ni", "Ni", "Ni", "Ni", "Y", "Y", "Y", "Y"], "cartesian_positions_angstrom": [[-1.903, 5.796, -17.818], [2.003, 5.501, -17.615], [0.098, 10.116, -17.222], [0.037, 4.407, -17.03], [-0.052, 1.566, -16.395], [0.114, 7.212, -16.304], [2.12, 3.518, -16.224], [-2.17, 4.595, -15.062], [-1.949, 7.567, -14.524], [2.09, 7.456, -14.347], [1.909, 4.726, -14.0], [0.131, 0.908, -13.72], [0.343, 10.551, -12.364], [0.203, 7.797, -12.375], [-0.83, 4.726, -12.276], [0.885, 2.541, -11.861], [1.984, 6.997, -10.237], [0.022, 11.396, -10.09], [-1.94, 7.044, -9.947], [0.027, 5.636, -9.883], [1.963, 8.444, -8.128], [-2.01, 8.608, -7.977], [0.021, 10.112, -8.054], [-0.062, 4.35, -7.932], [-4.012, 5.692, -6.018], [-2.006, 6.986, -6.018], [0.0, 5.692, -6.018], [2.006, 6.986, -6.018], [2.006, 2.846, -4.012], [-2.006, 2.846, -4.012], [0.0, 10.09, -4.012], [0.0, 4.398, -4.012], [-4.012, 5.692, -2.006], [-2.006, 6.986, -2.006], [0.0, 5.692, -2.006], [2.006, 6.986, -2.006], [2.006, 2.846, 0.0], [-2.006, 2.846, 0.0], [0.0, 10.09, 0.0], [0.0, 4.398, 0.0], [-4.012, 5.692, 2.006], [-2.006, 6.986, 2.006], [0.0, 5.692, 2.006], [2.006, 6.986, 2.006], [2.006, 2.846, 4.012], [-2.006, 2.846, 4.012], [0.0, 10.09, 4.012], [0.0, 4.398, 4.012], [-4.012, 5.692, 6.018], [-2.006, 6.986, 6.018], [0.0, 5.692, 6.018], [2.006, 6.986, 6.018], [-0.003, 10.094, 8.027], [0.001, 4.399, 8.025], [2.004, 8.544, 8.009], [-2.006, 8.54, 8.018], [-0.006, 11.353, 10.059], [0.007, 5.658, 10.055], [-2.004, 6.944, 9.998], [2.004, 6.965, 9.997], [1.998, 8.551, 11.929], [-1.997, 8.418, 11.999], [-0.014, 4.47, 12.087], [0.009, 10.177, 12.098], [1.977, 5.085, 13.988], [2.098, 7.758, 14.318], [-1.908, 7.755, 14.473], [-2.026, 4.875, 14.671], [2.058, 3.762, 16.161], [0.164, 7.594, 16.217], [0.034, 1.845, 16.224], [0.083, 4.752, 16.631], [0.157, 10.368, 16.867], [-1.776, 3.438, 17.457], [-1.763, 8.456, 18.266], [2.193, 5.576, 18.586], [-1.81, 5.816, 18.645], [0.032, 2.978, 19.713], [0.389, 8.627, 19.687], [-3.812, 5.898, 20.656], [0.204, 5.816, 20.698], [2.205, 7.091, 21.131], [-1.829, 7.281, 21.049], [2.27, 4.436, 22.191], [-1.875, 4.548, 22.286], [0.16, 1.769, 23.12], [0.183, 7.298, 23.096]]}}, {"contact_face": "(110)", "contact_strains_percent": [3.7, -2.9], "area_angstrom2": 45.7, "formula": "Al12In13Ni13P29Y17", "electron_barrier_eV": 0.95, "hole_barrier_eV": 1.28, "interface_energy_J_per_m2": -1.58, "k_mesh": [6, 4, 1], "largest_force_eV_per_angstrom": 0.046, "relaxation_settled": true, "thickest_mixed_layer_angstrom": 4.5, "contact_atoms": 30, "contact_atoms_over_3.6_angstrom_from_the_semiconductors": 10, "structure_from_the_learned_potential": {"lattice_angstrom": [[0.0, 5.692, 0.0], [-8.024, 0.0, 0.0], [-1.411, -0.016, 40.409]], "species": ["Y", "Ni", "Ni", "Y", "Y", "P", "Ni", "P", "Y", "In", "P", "Ni", "In", "Y", "P", "Y", "P", "P", "Al", "Al", "In", "In", "P", "P", "Al", "P", "Al", "P", "In", "In", "P", "P", "Al", "P", "Al", "P", "In", "In", "P", "P", "Al", "P", "Al", "P", "In", "In", "P", "P", "Al", "P", "Al", "P", "P", "P", "In", "In", "Al", "Al", "P", "P", "In", "P", "Y", "Y", "Ni", "P", "P", "Y", "Y", "Ni", "Ni", "Y", "Y", "Ni", "Ni", "Y", "Y", "Ni", "Ni", "Y", "Y", "Ni", "Ni", "Y"], "cartesian_positions_angstrom": [[-5.626, 0.33, -18.027], [-6.626, 3.173, -17.311], [-2.856, 0.222, -17.599], [-3.686, 3.184, -16.732], [-0.58, 1.345, -16.52], [-0.707, 4.203, -16.25], [-4.161, 0.442, -15.615], [-6.032, 1.704, -15.441], [-6.402, 4.499, -14.672], [-2.38, 1.524, -14.082], [-3.534, 4.485, -14.252], [-1.282, 4.527, -14.127], [-4.683, 0.65, -12.617], [-7.653, 1.662, -12.586], [-0.057, 4.446, -12.235], [-2.792, 3.588, -11.768], [-1.941, 1.379, -10.172], [-6.103, 1.424, -10.144], [0.014, 5.637, -10.003], [-4.057, 5.824, -9.943], [-1.977, 2.792, -8.049], [-6.057, 2.839, -8.049], [-4.003, 4.373, -8.037], [-0.021, 4.398, -7.999], [-4.012, 0.0, -6.018], [-6.018, 1.294, -6.018], [-8.024, 0.0, -6.018], [-2.006, 1.294, -6.018], [-6.018, 2.846, -4.012], [-2.006, 2.846, -4.012], [-4.012, 4.398, -4.012], [-8.024, 4.398, -4.012], [-4.012, 0.0, -2.006], [-6.018, 1.294, -2.006], [-8.024, 0.0, -2.006], [-2.006, 1.294, -2.006], [-6.018, 2.846, 0.0], [-2.006, 2.846, 0.0], [-4.012, 4.398, 0.0], [-8.024, 4.398, 0.0], [-4.012, 0.0, 2.006], [-6.018, 1.294, 2.006], [-8.024, 0.0, 2.006], [-2.006, 1.294, 2.006], [-6.018, 2.846, 4.012], [-2.006, 2.846, 4.012], [-4.012, 4.398, 4.012], [-8.024, 4.398, 4.012], [-4.012, 0.0, 6.018], [-6.018, 1.294, 6.018], [-8.024, 0.0, 6.018], [-2.006, 1.294, 6.018], [-0.033, 4.333, 7.927], [-3.975, 4.368, 8.031], [-5.992, 2.857, 8.034], [-2.022, 2.744, 8.13], [-0.02, 5.736, 9.796], [-4.027, 5.587, 10.062], [-6.039, 1.332, 10.063], [-2.041, 1.301, 10.285], [-7.065, 4.174, 11.705], [-4.215, 4.75, 12.412], [-4.674, 1.93, 12.403], [-0.568, 1.614, 12.79], [-2.747, 3.485, 13.719], [-0.792, 4.629, 13.829], [-6.419, 1.52, 14.553], [-6.053, 4.357, 14.704], [-2.973, 0.315, 15.11], [-8.172, 0.3, 15.613], [-3.823, 2.984, 15.796], [-1.044, 3.091, 16.199], [-5.941, 1.539, 17.219], [-6.831, 4.438, 17.504], [-3.201, 1.603, 17.679], [-4.117, 4.388, 18.214], [-0.905, 0.215, 18.51], [-1.769, 2.964, 19.038], [-6.324, 5.835, 19.608], [-7.199, 3.092, 20.15], [-3.995, 1.541, 20.454], [-4.898, 4.453, 20.986], [-1.278, 1.534, 21.122], [-2.143, 4.327, 21.467]]}, "structure_relaxed_in_r2scan": {"lattice_angstrom": [[0.0, 5.692, 0.0], [-8.024, 0.0, 0.0], [-1.388, -0.054, 40.372]], "species": ["Y", "Ni", "Ni", "Y", "Y", "P", "Ni", "P", "Y", "In", "P", "Ni", "In", "Y", "P", "Y", "P", "P", "Al", "Al", "In", "In", "P", "P", "Al", "P", "Al", "P", "In", "In", "P", "P", "Al", "P", "Al", "P", "In", "In", "P", "P", "Al", "P", "Al", "P", "In", "In", "P", "P", "Al", "P", "Al", "P", "P", "P", "In", "In", "Al", "Al", "P", "P", "In", "P", "Y", "Y", "Ni", "P", "P", "Y", "Y", "Ni", "Ni", "Y", "Y", "Ni", "Ni", "Y", "Y", "Ni", "Ni", "Y", "Y", "Ni", "Ni", "Y"], "cartesian_positions_angstrom": [[-5.733, 0.318, -17.984], [-6.681, 3.144, -17.32], [-2.996, 0.288, -17.549], [-3.795, 3.152, -16.736], [-0.639, 1.4, -16.477], [-0.594, 4.254, -16.292], [-4.236, 0.433, -15.525], [-6.092, 1.711, -15.45], [-6.403, 4.468, -14.601], [-2.418, 1.409, -13.997], [-3.548, 4.382, -14.279], [-1.302, 4.34, -14.175], [-4.715, 0.466, -12.592], [-7.658, 1.651, -12.552], [-0.05, 4.417, -12.254], [-2.764, 3.542, -11.749], [-1.903, 1.361, -10.16], [-6.071, 1.4, -10.129], [0.044, 5.602, -10.012], [-4.03, 5.809, -9.964], [-1.957, 2.804, -8.053], [-6.033, 2.843, -8.052], [-3.987, 4.381, -8.033], [0.005, 4.397, -7.997], [-4.012, 0.0, -6.018], [-6.018, 1.294, -6.018], [-8.024, 0.0, -6.018], [-2.006, 1.294, -6.018], [-6.018, 2.846, -4.012], [-2.006, 2.846, -4.012], [-4.012, 4.398, -4.012], [-8.024, 4.398, -4.012], [-4.012, 0.0, -2.006], [-6.018, 1.294, -2.006], [-8.024, 0.0, -2.006], [-2.006, 1.294, -2.006], [-6.018, 2.846, 0.0], [-2.006, 2.846, 0.0], [-4.012, 4.398, 0.0], [-8.024, 4.398, 0.0], [-4.012, 0.0, 2.006], [-6.018, 1.294, 2.006], [-8.024, 0.0, 2.006], [-2.006, 1.294, 2.006], [-6.018, 2.846, 4.012], [-2.006, 2.846, 4.012], [-4.012, 4.398, 4.012], [-8.024, 4.398, 4.012], [-4.012, 0.0, 6.018], [-6.018, 1.294, 6.018], [-8.024, 0.0, 6.018], [-2.006, 1.294, 6.018], [-0.03, 4.341, 7.926], [-3.962, 4.382, 8.037], [-5.987, 2.877, 8.019], [-2.008, 2.742, 8.14], [0.031, 5.72, 9.822], [-4.007, 5.597, 10.066], [-6.024, 1.386, 10.062], [-2.011, 1.288, 10.276], [-6.997, 4.072, 11.648], [-4.239, 4.686, 12.369], [-4.673, 1.854, 12.444], [-0.599, 1.619, 12.796], [-2.727, 3.46, 13.687], [-0.773, 4.598, 13.842], [-6.462, 1.492, 14.57], [-6.089, 4.32, 14.66], [-2.94, 0.26, 15.117], [-8.152, 0.252, 15.662], [-3.779, 2.957, 15.78], [-1.017, 3.048, 16.187], [-5.919, 1.568, 17.198], [-6.822, 4.463, 17.531], [-3.205, 1.596, 17.639], [-4.128, 4.381, 18.184], [-0.905, 0.209, 18.519], [-1.825, 2.904, 19.072], [-6.324, 5.802, 19.573], [-7.24, 3.085, 20.144], [-4.026, 1.54, 20.462], [-4.933, 4.476, 20.998], [-1.31, 1.569, 21.075], [-2.224, 4.379, 21.444]]}}], "notes_on_the_results": {"notes": ["in cells 1 and 2 the two interfaces together are rich in the semiconductor's anions, as the search could choose among a face's endings and add atoms; a real contact with fewer to draw on could have another barrier", "in all of its cells the two crystals have mixed, so the interface isn't abrupt: the barrier there is that of the mixed layer found, and not of the contact's own crystal and face, and the interface energy includes the heat of that reaction, as far as this thin cell and short search let it go", "the search could add or remove atoms at the chemical potentials given, as if from a reservoir, and the interface energy includes what that gained; had the two crystals been their only source, with pure elements left over or the alloy's proportions shifted, the same cells would give −1.10 J/m², or less if those elements reacted in turn"]}, "run_times": ["structure search with the learned potential PET-MAD, 3 runs (84 to 121 atoms): 317 to 562 s each on 16 vCPUs (Intel Xeon).", "r²SCAN relaxation in our DFT code, 2 runs (84 to 87 atoms): 49 to 63 s each on 16 vCPUs (AMD EPYC).", "r²SCAN single point in our DFT code (87 atoms): 259 s on 16 vCPUs (AMD EPYC).", "r²SCAN single point in our DFT code (84 atoms): 117 s on 16 vCPUs (AMD EPYC)."]}